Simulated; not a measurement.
{"formula": "FeGa2F9", "space_group": "P-3m1", "property": "magnetic ground state among collinear orders", "method": {"name": "r²SCAN+U (U = 2.5 eV on Fe)", "program": "dft", "known_error": "On oxides and halides with a U in our tests, it told rightly whether a magnet has a net moment or is an antiferromagnet in 158 of 184, missed measured ordered moments by 0.3 μB on average, and gave an order to 10 of 11 that really have none. Its competing phases and elements may have used any of our builds. Put on one zero, their energies agreed within 0.13 meV per atom in nine of ten, but about one magnetic run in fifty ended in another state."}, "notes": ["The moments are spins alone, and a site's is that within a sphere whose radius is about 0.4 of its atom's shortest bond.", "A label such as F2 counts that element's sites, in the structure's order.", "In our tests on five chlorides and bromides, the gap in r²SCAN with a U was up to 1.5 eV too narrow. We have tested no fluoride, whose gap may be several eV too narrow.", "The nearest spins form triangles, whose three spins can't all be opposed. So a non-collinear order, which this search leaves out, may be lower."], "caution": "Some of these results are doubtful; see the notes after them.", "structure": {"cell": {"a": 5.366, "c": 6.575}, "sites": [["Fe", "1a", 0, 0, 0], ["Ga", "2d", "1/3", "2/3", 0.3366], ["F", "3f", 0.5, 0, 0.5], ["F", "6i", 0.1688, 0.8312, 0.1704]], "relaxed_in": "r²SCAN+U (U = 2.5 eV on Fe)", "starting_structure": "a calculated one, made by putting other elements into a structure from the Materials Project or the Crystallography Open Database and relaxing it with the learned potential PET-OMat"}, "values": {"magnetic_order": "antiferromagnetic", "kind_of_order_is_decided_in_this_method": true, "net_moment_μB_per_formula_unit": 0.0, "site_moments_μB": {"Fe": [4.12, -4.12], "F2": [0.07, -0.07]}, "list_of_orders": [{"order": "the ground state's order (spins opposed in 2/3 of the Fe–Fe pairs at 5.37 Å and all at 6.57 Å)", "energy_meV_per_magnetic_atom": -5.9}, {"order": "spins opposed in 2/3 of the Fe–Fe pairs at 5.37 Å and none at 6.57 Å", "energy_meV_per_magnetic_atom": -5.9}, {"order": "spins opposed in none of the Fe–Fe pairs at 5.37 Å and all at 6.57 Å", "energy_meV_per_magnetic_atom": -0.3}, {"order": "parallel spins", "energy_meV_per_magnetic_atom": 0}]}, "ground_state": {"method": "r²SCAN+U", "program": "dft", "energy_above_hull_meV_per_atom": 28}, "notes_on_the_results": {"notes": ["By their coarse meshes of k-points, the list's energies can be several meV off.", "Spins are opposed in 2/3 of the Fe–Fe pairs at 5.37 Å and in all at 6.57 Å. The spins form alternating (011) layers, 3.8 Å apart.", "This is the lowest state found from five collinear starts. The list's distances and energies, per Fe, are from rougher runs with fewer k-points, on the structure relaxed from parallel spins. With the full k-points, and relaxed only where that promised a gain, this state lies 5.9 meV per Fe below parallel spins. Relaxing this order promised next to no gain, so its structure is the one to which the parallel start relaxed. The list leaves out the state without moments, which lies at +3897."]}}